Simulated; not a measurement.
{"formula": "NaZrBr4", "space_group": "P2/m", "property": "band gap", "method": {"name": "HSE06, without phonons or spin–orbit coupling", "program": "dft", "known_error": "We have no test on such magnets, and in our tests on 44 magnetic insulators of 3d metals HSE06 missed the measured gap by 0.7 eV on average."}, "notes": ["Whether the gap is direct is judged in the zone of the magnetic cell, which is twice as large as the crystal's primitive cell and folds its bands.", "The remaining notes are on the crystal's structure and ground state.", "r²SCAN+rVV10 can choose the wrong magnetic order, or give one to a crystal that really has none."], "values": {"band_gap_eV": 1.29, "gap_type": "indirect", "least_direct_gap_eV": 1.57, "sizes_of_the_largest_moments_within_atomic_spheres_μB": {"Zr": 0.49}}, "structure": {"cell": {"a": 6.388, "b": 3.783, "c": 7.202, "beta": 92.98}, "sites": [["Na", "1a", 0, 0, 0], ["Zr", "1f", 0, 0.5, 0.5], ["Br", "2m", 0.2533, 0, 0.3474], ["Br", "2n", 0.2493, 0.5, 0.8052]], "relaxed_in": "r²SCAN+rVV10", "starting_structure": "a calculated one from the Alexandria database"}, "ground_state": {"method": "r²SCAN+rVV10", "program": "dft", "energy_above_hull_meV_per_atom": 59, "band_gap_eV": 0.43, "magnetic_order": "antiferromagnetic"}, "run_times": {"this_property": ["HSE06 single point with band energies (12 atoms, 30 k-points, bands at 5 k-points, spin-polarised): 51 s on 16 vCPUs (Intel Xeon)."]}}